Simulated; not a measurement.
{"formula": "BaMg5As4", "space_group": "P-3m1", "property": "point defect", "of": {"defect": "Mg on Ba's site"}, "method": {"name": "r²SCAN supercell at one k-point, searched from several starting structures in PBEsol, corrected for its size, and set against HSE06's band edges", "program": "VASP 6.6.1, with our DFT code for the band edges and the permittivity, and pydefect 0.10.1 for the correction"}, "notes": ["Charges from +2 to −2 were calculated, in a supercell of 70 atoms whose images lie 11.6 Å apart. There, at one mean-value k-point, away from Γ, VASP relaxed 18 defect structures with PBEsol, and then, with r²SCAN, the best at each charge that the defect held. A relaxation stops, often at its first step in the second functional, once it is predicted to gain under 4 meV more in the first or 8 meV in the second, and that gain is counted. One that runs out of steps may have up to 50 meV left. The size correction (after Kumagai and Oba) uses a static permittivity of 19.5 to 19.7 by axis.", "An electron that might trap itself beside it wasn't sought. Only the nearest neighbours are listed, so longer bonds may be left out.", "The remaining notes are on the crystal's structure and ground state.", "The gap in r²SCAN is typically 20 to 30% too narrow, by our tests."], "structure": {"cell": {"a": 4.373, "c": 14.499}, "sites": [["Ba", "1a", 0, 0, 0], ["Mg", "1b", 0, 0, 0.5], ["Mg", "2d", "1/3", "2/3", 0.2051], ["Mg", "2d", "1/3", "2/3", 0.6627], ["As", "2d", "1/3", "2/3", 0.3931], ["As", "2d", "1/3", "2/3", 0.8507]], "relaxed_in": "r²SCAN", "starting_structure": "a calculated one, made by putting other elements into a structure from the Materials Project or the Crystallography Open Database and relaxing it with the learned potential PET-OMat"}, "values": {"host_band_gap_eV": 1.38, "stable_charges": [0], "transition_levels": [], "formation_energy_with_fermi_level_at_valence_band_top_eV": {"+2": 1.53, "0": 0.53}, "formation_energy_with_fermi_level_in_mid_gap_eV": 0.53, "growth_for_these_energies": {"favours_the_defect": "most", "chemical_potentials_from_elements_at_0_K_eV": {"Mg": 0.0, "Ba": -1.8}, "in_equilibrium_with": ["the phases into which the crystal would decompose, in its place", "solid Mg₃As₂ from the Materials Project", "solid BaMg₂As₂ from the Materials Project"]}}, "ground_state": {"method": "r²SCAN", "program": "our DFT code", "energy_above_hull_meV_per_atom": 27, "magnetic_order": "none"}, "notes_on_the_results": {"notes": ["Aligned by the mean electrostatic potential, HSE06's valence-band top lies 0.22 eV below r²SCAN's, and its conduction-band bottom 0.05 eV above r²SCAN's, whose gap is 1.12 eV with the supercell's settings. Unless it is said below, a deep level stays put while those edges move, so its depth changes by that edge's shift.", "The defect is neutral at every Fermi level, with no level in the gap. No positive state was found to be stable in the gap (though the crossing (+2/0) lies only 0.50 eV inside the valence band).", "At a charge of 0, it has 3 As at 2.66 Å and 3 Mg at 3.26 Å, where Ba had 6 As at 3.33 Å and 6 Mg at 3.90 Å (of which 3 Mg are now 4.68 Å away and 3 As are now 4.06 to 4.08 Å away), and lies 1.0 Å off the site.", "These energies put the crystal 27 meV per atom above its competing phases of other formulas, which is within the functional's error, so it is taken as level with them, which narrows the chemical potentials' range or fixes them."], "on_the_method": {"known_error": "This sort of defect wasn't checked systematically, but donors' levels deeper than 0.1 eV were 0.4 eV from measured ones on average, and anion vacancies' 0.6 eV; formation energies were 0.5 eV off for Schottky and Frenkel pairs, nearly all in halides, and a like calculation of neutral oxygen vacancies was 0.8 eV off."}}, "run_times": {"this_property": ["Our DFT code, r²SCAN single point (10 atoms, 54 k-points): 6 s on 4 vCPUs (AMD EPYC).", "Our DFT code, HSE06 single point with band energies (10 atoms, 72 k-points, bands at 1 k-point): 47 s on 16 vCPUs (AMD EPYC).", "Our DFT code, r²SCAN single point with band energies (10 atoms, 98 k-points, bands at 4 k-points): 7 s on 4 vCPUs (AMD EPYC).", "Our DFT code, r²SCAN DFPT Γ-point phonons, permittivity and Born charges with their ground state (10 atoms, 72 k-points, 300-point k-mesh for the density and further k-points of its own for the field's response): 47 s on 16 vCPUs (AMD EPYC).", "pydefect, finite-size charge corrections, 19 runs: 2 to 3 s each on 4 vCPUs (Intel Xeon), summing to 43 s.", "Its runs, timed or not, include those on the perfect crystal, and any on an element, but not those behind its hull of competing phases."]}}